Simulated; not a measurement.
{"formula": "ScHfPd2", "space_group": "P4/mmm", "property": "Bader charges", "method": {"name": "r²SCAN, with Bader's analysis of the density", "program": "our DFT code", "known_error": "In our tests on over 100 crystals, our DFT code's and VASP's mean charges of an element differed by 0.01 e in the median, and by about 0.3 e at most, in perchlorates, where our DFT code's match a calculation with all the electrons."}, "notes": ["A Bader charge is not an oxidation state: in a salt it's usually smaller, and in an alloy it also counts how the atoms share the space.", "Our own script averages the atoms' charges, and gives any maximum of the density on a bond between two like atoms of a non-metal or metalloid to those atoms.", "Electrons between the atoms, as in an electride, count as an atom's unless the density has a maximum there.", "The values leave out spin–orbit coupling."], "structure": {"cell": {"a": 4.71, "c": 3.249}, "sites": [["Sc", "1a", 0, 0, 0], ["Hf", "1c", 0.5, 0.5, 0], ["Pd", "2e", 0, 0.5, 0.5]], "relaxed_in": "r²SCAN", "starting_structure": "a calculated one from the Alexandria database"}, "values": {"mean_charges_e": {"Sc": 1.61, "Hf": 1.59, "Pd": -1.6}, "mean_basin_volumes_Å3": {"Sc": 10.8, "Hf": 14.5, "Pd": 23.4}}, "ground_state": {"method": "r²SCAN", "program": "our DFT code", "energy_above_hull_meV_per_atom": 45, "magnetic_order": "none"}, "run_times": {"this_property": ["Our DFT code, r²SCAN single point with Bader charges (4 atoms, 2,744 k-points): 23 s on 4 vCPUs (AMD EPYC)."]}}